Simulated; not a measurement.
{"material": "amorphous Hf₇₄Zr₂₁Ti₅ oxide", "family": "amorphous high-κ oxides", "design": {"base": "Hf", "second": "Zr", "second_percent": 21, "third": "Ti", "third_percent": 5, "fourth": null, "fourth_percent": 0, "nitrogen": 0}, "nominal_atomic_percent": {"Hf": 24.67, "O": 66.67, "Ti": 1.67, "Zr": 7.0}, "method": "One cell of this glass, which learned potentials quenched from the melt and DFT then relaxed. One cell's values scatter about the glass's. Springs kept the hot anions from pairing. So fast a quench leaves more disorder than a real glass has, and the composition may really crystallise or unmix. VASP then calculated the cells in r²SCAN+rVV10 at one k-point, without spin. A cell counts as relaxed if no force is over 0.15 eV/Å. A learned potential proposes how the ions follow a strain or a field, and directions in which it slides are pinned. That can leave one cell's modulus a fifth too high. The moduli are Voigt's averages, an upper bound. Neighbours are counted within 1.32 times the cation's usual distance to its three nearest anions, and their means are over the cations. The mean bond length averages each kind of bond's median. The formation energy is from the elements' crystals and molecules, whose runs had their own cutoff and k-meshes, with no correction. The electrons' responses are plain r²SCAN's. The spectrum is of independent electrons on a finer mesh, with the empty bands raised by HSE06's shift. Tauc's line is fitted where α is 30,000 to 200,000 per cm, and no gap is given where it ends well below the cells' lowest transitions. The index is at 633 nm, from ε∞ in a finite field, with that spectrum's dispersion.", "check_against_measurements": {"summary": "Against measurements on dense films and bulk glasses of oxides and oxynitrides, this method's mean error, and its root-mean-square error in a change, were: density 1% low and 5% (45 cases); Young's modulus 18% low and 21% (29 cases); index 1% high and 3% (34 cases); dielectric constant κ 3% low and 37% (76 cases); Tauc gap 13% low and 23% (31 cases, and 1 with no value). Over amorphous materials of all sorts, they were 1% high and 2% for 50 bond lengths, and 1% high and 13% for 53 coordination numbers. No formation energy or thermal conductivity was compared.", "properties": {"density": {"bar": "met", "least_change_taken_as_resolved": "12%"}, "Young's modulus": {"bar": "missed, with an error in a change of 21% (23% among films), against a bar of 11% and 64% for predicting no change", "least_change_taken_as_resolved": "26%"}, "refractive index": {"bar": "missed, with an error in a change of 4.1% among films, against a bar of 3.5% and 19% for predicting no change", "least_change_taken_as_resolved": "7%"}, "dielectric constant κ": {"bar": "missed, with an error in a change of 37% (45% among films), against a bar of 15% and 90% for predicting no change", "least_change_taken_as_resolved": "57%"}, "Tauc gap": {"bar": "missed, with an error in a change of 23%, against a bar of 9% and 39% for predicting no change", "least_change_taken_as_resolved": "26%"}, "mean bond length": {"bar": "missed, with an error in a change of 2.7% among films, against a bar of 2% and 22% for predicting no change", "least_change_taken_as_resolved": "4%"}, "mean coordination number": {"bar": "missed, with an error in a change of 13% (15% among films), against a bar of 10% and 69% for predicting no change", "least_change_taken_as_resolved": "17%"}}}, "atoms_in_the_cell": {"Hf": 25, "O": 66, "Ti": 1, "Zr": 7}, "density_g_per_cm3": 8.585, "youngs_modulus_gpa": 157.947, "mean_coordination": 6.576, "mean_bond_length_angstrom": 2.108, "formation_energy_ev_per_atom": -3.718, "bulk_modulus_gpa": 164.434, "shear_modulus_gpa": 58.94, "failures": [], "structure_from_the_learned_potential": {"cubic_cell_side_angstrom": 10.648, "positions_angstrom": {"Hf": [[10.475, 7.362, 7.464], [6.173, 5.322, 2.86], [2.744, 8.96, 7.696], [8.124, 7.145, 0.022], [0.148, 5.759, 4.688], [5.185, 0.637, 6.071], [2.562, 5.653, 8.15], [8.814, 10.387, 5.441], [0.05, 2.528, 6.247], [5.888, 1.569, 0.027], [10.127, 9.038, 2.639], [2.548, 9.932, 0.988], [4.32, 1.798, 3.073], [0.614, 6.899, 10.45], [9.749, 0.961, 0.42], [3.724, 4.309, 0.43], [8.95, 4.024, 1.504], [6.076, 9.065, 2.602], [6.038, 6.413, 8.149], [7.573, 1.352, 2.792], [0.638, 3.819, 9.898], [7.631, 9.743, 8.396], [2.919, 7.193, 2.494], [5.09, 3.397, 7.935], [7.176, 3.424, 5.108]], "O": [[5.311, 9.702, 4.531], [1.171, 3.994, 5.241], [2.262, 5.547, 10.32], [6.194, 7.25, 3.583], [7.491, 3.442, 2.948], [2.749, 0.574, 2.573], [7.741, 5.65, 9.214], [5.239, 4.335, 4.373], [4.641, 5.246, 9.161], [7.932, 9.212, 3.945], [0.838, 1.666, 4.38], [4.632, 9.622, 7.18], [0.727, 1.57, 9.851], [4.442, 2.804, 9.85], [6.796, 2.83, 9.08], [5.068, 3.088, 1.609], [4.154, 8.797, 2.021], [7.577, 5.564, 1.318], [9.302, 10.549, 9.331], [7.101, 10.546, 6.637], [3.057, 3.321, 3.446], [3.563, 1.082, 4.925], [6.092, 2.421, 6.477], [8.53, 1.552, 4.565], [9.265, 3.332, 10.196], [4.342, 5.76, 1.809], [3.702, 4.532, 6.738], [2.355, 3.585, 8.745], [2.174, 10.171, 9.255], [9.829, 7.333, 3.857], [4.16, 1.535, 7.682], [8.806, 3.449, 6.277], [9.422, 6.163, 6.189], [0.652, 9.292, 7.336], [1.643, 8.837, 3.014], [6.407, 7.35, 6.36], [10.395, 3.276, 8.061], [3.725, 6.797, 4.409], [1.731, 7.525, 8.71], [1.412, 6.386, 6.314], [10.065, 4.401, 3.293], [0.526, 10.26, 1.112], [3.86, 0.611, 0.134], [8.859, 8.616, 6.653], [3.978, 7.19, 7.514], [2.691, 9.092, 5.656], [10.245, 2.371, 1.805], [9.656, 7.689, 9.289], [9.727, 0.792, 6.92], [1.755, 5.692, 3.313], [6.026, 1.669, 4.174], [0.367, 5.575, 8.708], [2.043, 3.311, 0.953], [8.858, 10.574, 2.002], [9.808, 7.713, 1.125], [2.107, 7.905, 0.729], [6.584, 4.722, 7.153], [5.882, 0.446, 1.963], [7.781, 1.977, 0.863], [10.452, 5.211, 0.663], [7.047, 8.374, 1.082], [10.534, 9.954, 4.47], [6.9, 8.007, 9.087], [7.598, 5.386, 4.441], [6.472, 0.104, 9.545], [1.479, 1.312, 7.319]], "Ti": [[0.303, 0.214, 8.232]], "Zr": [[8.344, 3.89, 8.344], [2.82, 1.56, 9.172], [4.707, 8.141, 5.565], [3.259, 4.823, 4.821], [1.054, 3.162, 3.029], [1.922, 10.494, 4.375], [8.005, 7.273, 5.001]]}}, "structure_relaxed_by_dft": {"cubic_cell_side_angstrom": 10.627, "positions_angstrom": {"Hf": [[10.47, 7.344, 7.426], [6.138, 5.281, 2.85], [2.771, 8.945, 7.701], [8.128, 7.087, 0.04], [0.122, 5.765, 4.628], [5.191, 0.629, 6.078], [2.556, 5.637, 8.119], [8.797, 10.361, 5.445], [0.029, 2.528, 6.212], [5.879, 1.562, 0.042], [10.128, 9.052, 2.604], [2.552, 9.917, 0.998], [4.328, 1.812, 3.097], [0.618, 6.9, 10.411], [9.708, 0.974, 0.386], [3.711, 4.313, 0.417], [8.906, 3.988, 1.493], [6.069, 9.057, 2.601], [6.023, 6.393, 8.139], [7.588, 1.342, 2.82], [0.626, 3.823, 9.847], [7.618, 9.686, 8.391], [2.921, 7.188, 2.482], [5.06, 3.38, 7.929], [7.145, 3.426, 5.11]], "O": [[5.284, 9.69, 4.531], [1.14, 3.996, 5.193], [2.22, 5.526, 10.305], [6.153, 7.243, 3.601], [7.464, 3.431, 2.959], [2.746, 0.601, 2.582], [7.713, 5.598, 9.215], [5.208, 4.295, 4.366], [4.619, 5.234, 9.164], [7.871, 9.252, 3.949], [0.844, 1.663, 4.381], [4.664, 9.579, 7.183], [0.728, 1.563, 9.814], [4.425, 2.795, 9.848], [6.766, 2.8, 9.075], [5.065, 3.124, 1.62], [4.149, 8.795, 2.02], [7.534, 5.531, 1.329], [9.293, 10.509, 9.292], [7.104, 10.55, 6.659], [3.039, 3.332, 3.418], [3.571, 1.11, 4.927], [6.08, 2.413, 6.49], [8.551, 1.568, 4.587], [9.264, 3.233, 10.173], [4.328, 5.765, 1.792], [3.694, 4.516, 6.721], [2.372, 3.585, 8.73], [2.211, 10.142, 9.265], [9.771, 7.339, 3.809], [4.148, 1.512, 7.686], [8.784, 3.461, 6.269], [9.399, 6.171, 6.139], [0.684, 9.275, 7.32], [1.657, 8.847, 2.993], [6.418, 7.35, 6.374], [10.386, 3.27, 8.03], [3.71, 6.771, 4.389], [1.741, 7.509, 8.685], [1.419, 6.364, 6.267], [10.035, 4.404, 3.239], [0.529, 10.263, 1.098], [3.881, 0.617, 0.166], [8.855, 8.613, 6.645], [3.984, 7.161, 7.493], [2.711, 9.082, 5.66], [10.203, 2.344, 1.811], [9.627, 7.648, 9.245], [9.726, 0.797, 6.904], [1.731, 5.703, 3.272], [6.042, 1.66, 4.201], [0.383, 5.568, 8.648], [2.013, 3.306, 0.928], [8.834, 10.546, 1.969], [9.815, 7.72, 1.104], [2.11, 7.893, 0.718], [6.558, 4.707, 7.142], [5.877, 0.464, 1.993], [7.757, 1.987, 0.889], [10.326, 5.223, 0.579], [7.057, 8.321, 1.107], [10.515, 9.932, 4.453], [6.887, 7.955, 9.107], [7.558, 5.376, 4.433], [6.491, 0.075, 9.576], [1.49, 1.313, 7.291]], "Ti": [[0.321, 0.222, 8.204]], "Zr": [[8.322, 3.852, 8.332], [2.815, 1.561, 9.188], [4.706, 8.107, 5.546], [3.214, 4.816, 4.815], [1.048, 3.141, 2.996], [1.924, 10.483, 4.385], [7.972, 7.268, 4.974]]}}, "run_times": ["melt and quench on the learned potential PET-MAD-S 1.6 (with VASP's single points, to correct its pressure), 6 runs (99 to 102 atoms): 6,811 to 9,753 s each on 4 vCPUs (AMD EPYC).", "r²SCAN+rVV10 relaxation in VASP, 6 runs (99 to 102 atoms): 404 to 7,920 s each on 16 vCPUs (AMD EPYC, Intel Xeon).", "r²SCAN response to a field in VASP, 4 runs (99 to 102 atoms): 904 to 2,538 s each on 16 vCPUs (AMD EPYC, Intel Xeon).", "r²SCAN+rVV10 force constants in VASP, 4 runs (99 to 102 atoms): 666 to 2,631 s each on 16 vCPUs (AMD EPYC).", "r²SCAN+rVV10 elastic constants in VASP, 6 runs (99 to 102 atoms): 1,065 to 1,536 s each on 16 vCPUs (AMD EPYC, Intel Xeon).", "HSE06 levels in VASP, 4 runs (99 to 102 atoms): 243 to 354 s each on 16 vCPUs (AMD EPYC, Intel Xeon).", "r²SCAN optical spectrum in VASP, 4 runs (99 to 102 atoms): 1,089 to 1,231 s each on 16 vCPUs (AMD EPYC)."]}